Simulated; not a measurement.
{"molecule": "NiI2", "what": "The cross section and rate for the ionisation of nickel diiodide by electrons, with its polarisability, in the gas", "formula": "I2Ni", "about": "Each species is calculated as one molecule in vacuum, in its lowest form found. Molecules are chosen to fill series, and some have never been made.", "series": ["The ions of MI2, in the gas", "The ions of NiIX, in the gas", "The ions of NiX2, in the gas", "The ions of NiH₂₋ₙIₙ, in the gas", "The ions of NiI₂₋ₙ(NH2)ₙ, in the gas"], "method": {"structure": "The lowest form found of the neutral, a triplet, from starts that the learned potential OrbMol-v2 proposed. It was relaxed in ωB97X-D3(BJ), in PySCF.", "cross_section": "The binary-encounter-Bethe (BEB) model of Kim and Rudd (Phys. Rev. A 50, 3954), a formula with no fitted constant, on the binding and kinetic energies of Hartree–Fock orbitals from PySCF 2.15.1. Those are in def2-TZVP. The level with the largest share (48%) of the orbital that ωB97X-D3(BJ)'s ion lacks is moved to ωB97M-V's vertical ionisation energy, as is any that lies above that, and the others keep Hartree–Fock's energies, which are often too deep. The rates depend strongly on those levels, so they're rougher than the peak. It's the total over all the ions that a collision gives, but leaves out excitation followed by autoionisation. Orbitals of like energies are listed together. Atoms beyond Ne have that basis uncontracted, and SBKJC core potentials, after Huo and Kim (Chem. Phys. Lett. 319, 576). Ionisation from those cores is left out.", "on_G₀W₀'s_levels": "The same sum, on ωB97X-D3(BJ)'s orbitals in that basis, with their binding energies from PySCF's G₀W₀ (density-fitted, by analytic continuation), and with no level moved. Each estimates a band of the photoelectron spectrum, without spin–orbit coupling, though beyond about 20 eV a real band often breaks up into satellites. Levels that DFT puts deeper than 40 eV only keep DFT's energies, and are marked so. A level's make-up is Löwdin's, in the free atoms' orbitals. Each spin has levels of its own, which only roughly stand for the ion's multiplets.", "dipole_and_polarisability": "ωB97M-V without its VV10 term, in PySCF, with all electrons in x2c-TZVPPall and diffuse functions. The polarisability is the electronic part alone, from the dipole in small static fields."}, "checks_against_measurements": ["On 1 measured peak cross section of a transition metal's compound, BEB on Hartree–Fock's levels is off by 0.30 Å² (2.0%), but that is too few to judge. BEB on G₀W₀'s levels is off by 9.7%.", "The rates, and the cross sections away from the peak, aren't checked.", "On 23 measured first photoelectron bands of transition metals' compounds (mostly closed shells), G₀W₀ is off by a mean of 0.25 eV (2.6%) and at most 0.7 eV, which passes the limit of 5% that was set beforehand. Their deeper levels aren't checked.", "On 16 measured polarisabilities (of hydrides, halides, three metallocenes and OsO4), ωB97M-V is off by a mean of 0.31 Å³ (3.6%), which passes the limit of 6% that was set beforehand, as do its trends. It had no case like this one, so this counts as unchecked."], "vertical_ionisation_energy_eV": {"ωB97M-V": 9.43, "PBE0-D3(BJ)": 9.29, "r²SCAN-D4": 9.12, "B2GP-PLYP-D3(BJ)": 8.86, "CCSD(T)": 9.56}, "Hartree–Fock_orbitals_[binding_eV,kinetic_eV,electrons]": [[10.4, 16.5, 4], [10.7, 12.4, 4], [11.4, 16.0, 2], [12.5, 24.2, 1], [12.7, 21.1, 1], [19.4, 211.2, 1], [19.6, 240.1, 2, "moved to the ionisation energy"], [21.2, 205.0, 1], [21.7, 248.8, 2], [23.2, 250.6, 2], [24.2, 10.8, 2], [24.7, 23.9, 1], [25.0, 42.7, 1], [88.7, 125.9, 3], [95.8, 127.7, 3], [135.4, 66.3, 1], [141.4, 66.9, 1]], "BEB_cross_section_Å²": {"10 eV": 0.0168, "12 eV": 1.19, "15 eV": 3.88, "20 eV": 7.27, "30 eV": 10.9, "50 eV": 13.1, "70 eV": 13.1, "100 eV": 12.2, "200 eV": 9.27, "500 eV": 5.45, "1000 eV": 3.34}, "its_peak": {"eV": 58, "Å²": 13.2}, "BEB_rate_coefficient_for_Maxwellian_electrons_m³_per_s": {"kT = 2 eV": {"value": 5.9e-16, "with_the_methods'_highest_and_lowest_ionisation_energies": [5.9e-16, 6.1e-16]}, "kT = 3 eV": {"value": 4.6e-15, "with_the_methods'_highest_and_lowest_ionisation_energies": [4.6e-15, 4.6e-15]}, "kT = 5 eV": {"value": 2.6e-14, "with_the_methods'_highest_and_lowest_ionisation_energies": [2.6e-14, 2.7e-14]}, "kT = 10 eV": {"value": 1.2e-13, "with_the_methods'_highest_and_lowest_ionisation_energies": [1.2e-13, 1.2e-13]}}, "on_G₀W₀'s_levels": {"G₀W₀_levels_[binding_eV,kinetic_eV,electrons,make-up]": [[10.0, 23.9, 2, "97% I 5p"], [10.1, 12.7, 2, "98% I 5p"], [10.2, 43.0, 2, "82% I 5p"], [10.5, 12.8, 2, "99% I 5p"], [11.0, 16.3, 2, "97% I 5p"], [11.4, 60.4, 1, "54% I 5p, 25% Ni 4s"], [11.8, 44.8, 1, "60% I 5p, 25% Ni 4s"], [12.8, 233.7, 2, "98% Ni 3d"], [13.7, 180.6, 1, "76% Ni 3d"], [14.1, 245.5, 2, "100% Ni 3d"], [14.7, 203.0, 1, "84% Ni 3d"], [15.1, 240.6, 2, "98% Ni 3d"], [21.2, 11.1, 2, "99% I 5s"], [21.4, 14.9, 2, "85% I 5s"], [76.4, 125.5, 3, "100% Ni 3p", "DFT's"], [79.2, 126.6, 3, "100% Ni 3p", "DFT's"], [117.5, 66.0, 1, "99% Ni 3s", "DFT's"], [120.1, 66.4, 1, "99% Ni 3s", "DFT's"]], "BEB_cross_section_Å²": {"12 eV": 1.36, "15 eV": 3.89, "20 eV": 7.17, "30 eV": 11.0, "50 eV": 13.4, "70 eV": 13.5, "100 eV": 12.8, "200 eV": 9.94, "500 eV": 5.93, "1000 eV": 3.66}, "its_peak": {"eV": 61, "Å²": 13.6}, "BEB_rate_coefficient_for_Maxwellian_electrons_m³_per_s": {"kT = 2 eV": 6.3e-16, "kT = 3 eV": 4.7e-15, "kT = 5 eV": 2.7e-14, "kT = 10 eV": 1.2e-13}, "agreement": "Its first level, at 10.00 eV, is 3% above ωB97M-V's vertical ionisation energy without its spin–orbit shift. Its peak is 3% above that on Hartree–Fock's levels, and its rate at kT = 3 eV is 3% above theirs."}, "in_ωB97M-V": {"dipole_moment_D": 0.0, "mean_polarisability_Å³": 15.7}, "atoms_in_ωB97X-D3(BJ)_Å": "Ni 0.000 0.000 0.000; I -2.004 0.482 1.183; I 2.004 -0.482 -1.183", "run_times": ["ωB97X-D3(BJ) relaxations of a neutral species, with its vibrations, and its single points in four functionals and with spin–orbit coupling, and its ions at that structure, its Hartree–Fock orbitals and its dipole in small fields, in PySCF (3 atoms): 949 s on 4 vCPUs (Intel Xeon).", "ωB97X-D3(BJ) single points of a neutral and its cation, with the neutral's Hartree–Fock orbitals and G0W0 levels, in PySCF (3 atoms): 169 s on 4 vCPUs (Intel Xeon)."]}